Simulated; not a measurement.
{"formula": "BaUI6", "space_group": "Cc", "property": "magnetic ordering temperature, exchange couplings and magnons", "method": {"name": "r²SCAN+rVV10 fit to collinear orders' energies, with a classical Monte Carlo", "program": "The DFT code and UppASD 6.0.2", "known_error": "Our tests had too few crystals with such spins to give its error."}, "notes": ["These values belong to the calculated collinear order, which may well not be the real one, and another order would have others.", "The Curie–Weiss temperature is much rougher than an ordering temperature, and can have the wrong sign where couplings compete.", "With the same couplings, quantum spins S would have mean-field and Curie–Weiss temperatures (S + 1)/S times as large as these classical ones.", "The remaining notes are on the crystal's structure and ground state.", "A partly filled 5f shell has several states in r²SCAN, and a calculation can end in one that is up to 0.1 eV per atom above the lowest, with another gap and another ranking of the magnetic orders.", "The ground state's moments on uranium are the spins alone, without the orbital moments that spin–orbit coupling brings. The real moments on uranium, and their order, may be quite different, or they may vanish.", "r²SCAN puts the filled 5f levels of uranium too high and the empty ones too low, so the real gap may be much wider than r²SCAN's, as it was by 1.5 to 2 eV in our tests of three dioxides.", "With spin–orbit coupling a gap in r²SCAN+rVV10 is usually too narrow, so it needn't be nearer the real one than the gap without.", "r²SCAN+rVV10 can choose the wrong magnetic order, or give one to a crystal that really has none."], "caution": "Some of these results are doubtful; see the notes after them.", "values": {"curie_temperature_K": null}, "structure": {"cell": {"a": 8.289, "b": 13.731, "c": 13.499, "beta": 102.4}, "sites": [["Ba", "4a", 0, 0.078, 0], ["U", "4a", 0.0277, 0.4174, 0.0713], ["I", "4a", 0.0802, 0.4114, 0.4431], ["I", "4a", 0.1848, 0.2891, 0.935], ["I", "4a", 0.1951, 0.1201, 0.433], ["I", "4a", 0.3766, 0.4421, 0.2054], ["I", "4a", 0.3652, 0.0607, 0.1838], ["I", "4a", 0.4428, 0.2538, 0.6857]], "relaxed_in": "r²SCAN+rVV10", "starting_structure": "a calculated one from the Materials Project"}, "ground_state": {"method": "r²SCAN+rVV10", "program": "dft", "energy_above_hull_meV_per_atom": 26, "magnetic_order": "ferromagnetic", "kind_of_order_is_decided_in_this_method": false}, "notes_on_the_results": {"notes": ["The fit is too poor for any of the figures below to be given as a value. Such a misfit comes from couplings of more than two spins, from orbitals that are filled differently in different orders, or from longer couplings than could be fitted.", "The couplings are from the energies of collinear orders, with the relaxed crystal held. 12 runs were made, in cells of up to 32 atoms, of which 1 is left out, for moments that changed their sizes or directions. The k-meshes have 15 to 30 points.", "They are fitted to E = −Σ J e·e over pairs of unit vectors, so a positive J favours parallel spins. There are 5 couplings, out to 8.5 Å, which take in those of longer bonds. Of the couplings, 4 are too small to tell from none, and taken as none. The fit misses the energies by 1.2 meV per spin, where those energies span 5.0 meV per spin. The spins are U 2.0 μB, by the orders' net moments. Spin–orbit coupling is left out, and the functional describes the f moments of U badly, so what follows may be far from the truth.", "The chief couplings in meV, each with the first atom's number of such neighbours: U–U −1.53 (2 at 8.02 Å).", "All of one atom's couplings add up to: U −3.05 meV.", "Cooled in UppASD, the model ends in a spiral or canted state, 3.0 meV per spin below this order. In that state the U–U pairs at 8.02 Å that are parallel in this order have a mean cosine of −0.97.", "In a classical Monte Carlo (UppASD) it is disordered even at a twenty-fifth of the 12 K of mean field, so no ordering temperature or magnons are given. Its couplings of over a twentieth of the strongest join the spins only into chains. The Curie–Weiss temperature is −12 K for these classical spins.", "The remaining notes are on the crystal's structure and ground state.", "The crystal's relaxation moved far from the starting structure.", "The crystal's strongest bonds, judged by their lengths, formed layers before its relaxation, and now form a three-dimensional network.", "The magnetic order is undecided, since the lowest states are too close to rank with confidence."]}, "run_times": {"this_property": ["r²SCAN+rVV10 single point, 8 runs (spin-polarised): from 12 min (16 atoms, 30 k-points) to 53 min (32 atoms, 16 k-points) on 16 vCPUs (AMD EPYC), summing to 4.7 h.", "r²SCAN+rVV10 single point, 4 runs (32 atoms, 16 k-points, spin-polarised): 27 to 32 min each on 32 vCPUs (AMD EPYC), summing to 2.0 h.", "r²SCAN+rVV10 single point, with its SCF unconverged, 4 runs (32 atoms, 16 k-points, spin-polarised): 20 to 34 min each on 16 vCPUs (AMD EPYC), summing to 1.9 h.", "UppASD, classical Heisenberg Monte Carlo temperature scan with the model's ground state (2 spins and 2 couplings per cell, supercells of some thousands of spins): 19 s on 16 vCPUs (Intel Xeon).", "Together these used 168 vCPU-hours."]}}